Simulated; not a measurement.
{"material": "amorphous Zr₀.₈Ti₀.₂O₁.₄₅N₀.₃₆ on 4H-SiC", "family": "amorphous insulators on GaN and silicon carbide", "design": {"channel": "4H-SiC", "host": "Zr", "guest": "Ti", "share": 0.2, "nitrogen": 0.2}, "what": "one cell of amorphous Zr₀.₈Ti₀.₂O₁.₄₅N₀.₃₆", "formula": "Ti7Zr28N12O52", "method": "Quenched from the melt with the learned potential PET-MAD, which also gave the vibrations, and relaxed with its cell in r²SCAN (our DFT code). The gap with vibrations is from one snapshot, so its difference from the gap at rest is noisy. A gap is at Γ. It passes over one filled level for every 20 anions, and up to as many empty ones that are spread over fewer than ten atoms. The optical permittivity is from r²SCAN in VASP.", "check_against_measurements": {"summary": "Barriers for holes were compared with 18 photoemission values from three groups, mostly of simple oxides on GaN. A change of insulator within one group's values was 0.63 eV off, against 1.03 eV for predicting no change, but among the metal oxides alone it was hardly better than predicting no change. Barriers for electrons failed the same check (1.6 eV off, no better than no change), and oxynitrides, the interface's own dipole and the other properties are unchecked.", "properties": {"barrier for holes": {"bar": "missed, with an error in a change of 0.63 eV, where 0.5 was allowed and predicting no change gives 1.03", "least_change_taken_as_resolved": "0.65 eV"}}, "failed": {"barrier for electrons": "an error in a change of 1.63 eV, against a bar of 0.50 and 1.60 for predicting no change"}}, "known_limit": "Against 12 measured cases on GaN and SiC, ten of this method's conduction edges were within about 0.8 eV, as often high as low. MgO's was about 3 eV too low, and that of an oxide of Al and Ti 1.5 eV too high. So a change in the barrier for electrons between insulators was no better than predicting none.", "caveats": ["By our own rule, a cell is partly crystallised if its cations' strongest Bragg peak is over half a perfect crystal's. Glassy ones have 0.15 to 0.4 of it, and some lie between.", "The hybrid's gaps of these glasses can miss those of real films by about 2 eV either way. Silica's is 9.9 eV against a measured 8.9 (Afanas'ev and Stesmans, 2000), and MgO's barriers on GaN are 2.3 eV for holes and 0.1 for electrons, against a measured 1.2 and 2.8 (Supardan and colleagues, 2019)."], "quench_ps": 13.8, "partly_crystallised": false, "density_g_cm3": 4.99, "optical_permittivity_zz": 5.218, "gap_ev": {"r2scan": 3.34, "hse06": 4.279, "dielectric_dependent_pbe0": 4.543, "dielectric_dependent_pbe0_with_vibrations": 4.113}, "cations": {"Ti": {"anions_around": 5.286, "median_bond_angstrom": 1.947}, "Zr": {"anions_around": 6.321, "median_bond_angstrom": 2.139}}, "largest_force_left_ev_angstrom": 0.045, "structure_from_learned_potential": {"lattice_angstrom": [[10.914, 0.0, 0.0], [0.0, 10.914, 0.0], [0.0, 0.0, 10.914]], "sites_fractional": [["Zr", 0.1523, 0.4677, 0.9391], ["O", 0.537, 0.5023, 0.7771], ["O", 0.9009, 0.3, 0.5484], ["Ti", 0.7092, 0.5215, 0.2637], ["Ti", 0.3896, 0.3954, 0.7952], ["O", 0.831, 0.4975, 0.3711], ["Zr", 0.6702, 0.6296, 0.6895], ["Zr", 0.2306, 0.6779, 0.3745], ["O", 0.0645, 0.7557, 0.7656], ["O", 0.7213, 0.4449, 0.1044], ["Zr", 0.358, 0.9786, 0.3535], ["N", 0.0315, 0.529, 0.804], ["O", 0.8176, 0.0326, 0.1473], ["Zr", 0.5233, 0.2342, 0.3135], ["O", 0.6018, 0.637, 0.3356], ["O", 0.6001, 0.1217, 0.9283], ["O", 0.4582, 0.0581, 0.2031], ["Zr", 0.6393, 0.448, 0.9294], ["O", 0.6893, 0.2375, 0.4323], ["O", 0.4583, 0.3864, 0.9568], ["Zr", 0.4505, 0.9935, 0.8654], ["Zr", 0.1437, 0.1518, 0.8732], ["O", 0.6338, 0.7591, 0.5491], ["N", 0.9795, 0.5465, 0.0429], ["O", 0.0175, 0.1907, 0.7406], ["N", 0.6745, 0.2473, 0.6777], ["N", 0.5081, 1.0, 0.6788], ["O", 0.1065, 0.1104, 0.0519], ["Zr", 0.4777, 0.5203, 0.4277], ["O", 0.4189, 0.2759, 0.6876], ["Zr", 0.9503, 0.3715, 0.7389], ["O", 0.3473, 0.8495, 0.9165], ["Ti", 0.7345, 0.1669, 0.8292], ["O", 0.3074, 0.9465, 0.5354], ["Ti", 0.2286, 0.2792, 0.4049], ["Zr", 0.9107, 0.6592, 0.8712], ["Zr", 0.2827, 0.1922, 0.1172], ["Zr", 0.8976, 0.9254, 0.7522], ["O", 0.7012, 0.9997, 0.3999], ["Zr", 0.0078, 0.5067, 0.4427], ["O", 0.8095, 0.4841, 0.6707], ["N", 0.1081, 0.6602, 0.5142], ["Zr", 0.4521, 0.8226, 0.5918], ["Zr", 0.3834, 0.6799, 0.8679], ["Zr", 0.6797, 0.8141, 0.3663], ["Zr", 0.8954, 0.3727, 0.0562], ["O", 0.0644, 0.9666, 0.8562], ["O", 0.0712, 0.6235, 0.2858], ["O", 0.0259, 0.3173, 0.9314], ["O", 0.2243, 0.3702, 0.0942], ["O", 0.2129, 0.856, 0.3326], ["N", 0.8891, 0.7993, 0.9968], ["N", 0.7861, 0.32, 0.8929], ["N", 0.8141, 0.0499, 0.6496], ["O", 0.908, 0.2791, 0.2101], ["O", 0.6582, 0.1894, 0.1965], ["Zr", 0.9606, 0.9725, 0.0429], ["Ti", 0.1677, 0.8875, 0.7218], ["O", 0.2623, 0.0404, 0.7584], ["O", 0.4203, 0.3009, 0.1769], ["Zr", 0.9485, 0.6938, 0.1601], ["O", 0.8413, 0.0406, 0.8985], ["N", 0.2791, 0.537, 0.7783], ["O", 0.4619, 0.1167, 0.4521], ["O", 0.5217, 0.7367, 0.7528], ["O", 0.4855, 0.8612, 0.3978], ["O", 0.3405, 0.1121, 0.9656], ["O", 0.377, 0.6571, 0.5014], ["O", 0.3843, 0.3503, 0.428], ["O", 0.5183, 0.6179, 0.0282], ["O", 0.2417, 0.3128, 0.8524], ["O", 0.0783, 0.4469, 0.6061], ["O", 0.6379, 0.8607, 0.1852], ["O", 0.7671, 0.6652, 0.178], ["O", 0.5893, 0.8941, 0.961], ["O", 0.8179, 0.7601, 0.7251], ["O", 0.2505, 0.1437, 0.2954], ["Zr", 0.0185, 0.8881, 0.3854], ["Zr", 0.3504, 0.1248, 0.6118], ["O", 0.349, 0.5616, 0.2793], ["N", 0.7275, 0.6115, 0.8897], ["O", 0.611, 0.491, 0.5514], ["N", 0.9648, 0.0614, 0.3872], ["Zr", 0.6261, 0.0287, 0.1049], ["O", 0.5771, 0.4174, 0.2974], ["Zr", 0.6655, 0.7382, 0.0289], ["Zr", 0.6512, 0.0818, 0.5649], ["Zr", 0.82, 0.1504, 0.2998], ["Ti", 0.1411, 0.6001, 0.6828], ["N", 0.1841, 0.1904, 0.5371], ["O", 0.0211, 0.8726, 0.1923], ["O", 0.2895, 0.7712, 0.7002], ["O", 0.277, 0.5927, 0.0151], ["Ti", 0.7274, 0.3562, 0.566], ["O", 0.047, 0.9422, 0.605], ["O", 0.1153, 0.3887, 0.3601], ["Zr", 0.3847, 0.4807, 0.1168], ["Zr", 0.9976, 0.1357, 0.5587], ["O", 0.8678, 0.7899, 0.3736]]}, "structure_after_r2scan": {"lattice_angstrom": [[10.799, -0.038, 0.066], [-0.038, 10.765, 0.199], [0.066, 0.199, 11.137]], "sites_fractional": [["Zr", 0.1555, 0.4687, 0.9363], ["O", 0.5526, 0.4853, 0.7745], ["O", 0.9173, 0.3095, 0.5414], ["Ti", 0.7102, 0.5154, 0.2619], ["Ti", 0.397, 0.3951, 0.7988], ["O", 0.8295, 0.4886, 0.3688], ["Zr", 0.6751, 0.628, 0.6883], ["Zr", 0.224, 0.6583, 0.3747], ["O", 0.0631, 0.7621, 0.7791], ["O", 0.7225, 0.4336, 0.1073], ["Zr", 0.3489, 0.9778, 0.3568], ["N", 0.0327, 0.5321, 0.8034], ["O", 0.8158, 0.0347, 0.1411], ["Zr", 0.5268, 0.2315, 0.3119], ["O", 0.6054, 0.6332, 0.3369], ["O", 0.5938, 0.1264, 0.9287], ["O", 0.4501, 0.0597, 0.2016], ["Zr", 0.6378, 0.4489, 0.9369], ["O", 0.6988, 0.2346, 0.4313], ["O", 0.4522, 0.3883, 0.9611], ["Zr", 0.4454, 0.0083, 0.8579], ["Zr", 0.1428, 0.1574, 0.8758], ["O", 0.6311, 0.7572, 0.548], ["N", 0.9787, 0.5455, 0.0425], ["O", 0.0196, 0.1919, 0.7369], ["N", 0.6942, 0.2416, 0.6733], ["N", 0.5092, 0.9981, 0.676], ["O", 0.1022, 0.1169, 0.056], ["Zr", 0.4809, 0.5187, 0.4314], ["O", 0.4245, 0.2676, 0.7008], ["Zr", 0.9555, 0.3726, 0.7355], ["O", 0.3188, 0.861, 0.8853], ["Ti", 0.7335, 0.1736, 0.8345], ["O", 0.3079, 0.9521, 0.5344], ["Ti", 0.2319, 0.2908, 0.3985], ["Zr", 0.9114, 0.6577, 0.8761], ["Zr", 0.2796, 0.1902, 0.12], ["Zr", 0.9063, 0.9236, 0.7543], ["O", 0.7014, 0.9973, 0.3975], ["Zr", 0.997, 0.5069, 0.4621], ["O", 0.8224, 0.4903, 0.651], ["N", 0.088, 0.6711, 0.5179], ["Zr", 0.4469, 0.8198, 0.5897], ["Zr", 0.3776, 0.6852, 0.8685], ["Zr", 0.6701, 0.8139, 0.3638], ["Zr", 0.8978, 0.3671, 0.0585], ["O", 0.0677, 0.9696, 0.8743], ["O", 0.0567, 0.6388, 0.2925], ["O", 0.0235, 0.3163, 0.9271], ["O", 0.2198, 0.3713, 0.094], ["O", 0.2146, 0.8428, 0.3336], ["N", 0.878, 0.8008, 0.9956], ["N", 0.7847, 0.324, 0.8943], ["N", 0.8273, 0.0338, 0.6315], ["O", 0.9159, 0.2754, 0.2137], ["O", 0.6591, 0.1844, 0.1983], ["Zr", 0.9612, 0.9745, 0.042], ["Ti", 0.1814, 0.8895, 0.7504], ["O", 0.2655, 0.0578, 0.7552], ["O", 0.4123, 0.3066, 0.1876], ["Zr", 0.9416, 0.6919, 0.158], ["O", 0.8387, 0.0446, 0.8903], ["N", 0.2865, 0.541, 0.7835], ["O", 0.4679, 0.1116, 0.448], ["O", 0.5166, 0.7262, 0.7476], ["O", 0.4783, 0.8557, 0.3983], ["O", 0.3335, 0.1117, 0.9687], ["O", 0.3664, 0.6451, 0.5037], ["O", 0.3902, 0.341, 0.4386], ["O", 0.5156, 0.6156, 0.025], ["O", 0.2433, 0.317, 0.8553], ["O", 0.0918, 0.4517, 0.616], ["O", 0.635, 0.8606, 0.1806], ["O", 0.759, 0.6562, 0.1651], ["O", 0.5633, 0.8931, 0.9632], ["O", 0.8211, 0.7584, 0.7248], ["O", 0.2438, 0.1456, 0.2968], ["Zr", 0.0176, 0.8653, 0.3758], ["Zr", 0.3537, 0.1351, 0.602], ["O", 0.3561, 0.563, 0.278], ["N", 0.7245, 0.6145, 0.8893], ["O", 0.6139, 0.4857, 0.5502], ["N", 0.9701, 0.0457, 0.3918], ["Zr", 0.6157, 0.0308, 0.1039], ["O", 0.5763, 0.4148, 0.3013], ["Zr", 0.6654, 0.7434, 0.0232], ["Zr", 0.6609, 0.0763, 0.5646], ["Zr", 0.8259, 0.1359, 0.2977], ["Ti", 0.1424, 0.61, 0.682], ["N", 0.1866, 0.2002, 0.5287], ["O", 0.0217, 0.8692, 0.1851], ["O", 0.2806, 0.7633, 0.6921], ["O", 0.2704, 0.6009, 0.0153], ["Ti", 0.7373, 0.3549, 0.5565], ["O", 0.0639, 0.9565, 0.6357], ["O", 0.1443, 0.4367, 0.38], ["Zr", 0.3809, 0.4862, 0.1175], ["Zr", 0.002, 0.1264, 0.5575], ["O", 0.8568, 0.7805, 0.3544]]}, "run_times": ["r²SCAN and HSE06 on the channel's crystal in our DFT code (8 atoms): 8 s on 16 vCPUs (Intel Xeon).", "melt, quench and vibrations of the glass with PET-MAD, 6 runs (99 atoms): 643 to 735 s each on 4 vCPUs (Intel Xeon).", "r²SCAN relaxation of the glass in our DFT code, 6 runs (99 atoms): 232 to 720 s each on 16 vCPUs (Intel Xeon).", "levels of the glass in our DFT code, once with HSE06 and twice with dielectric-dependent PBE0, 6 runs (99 atoms): 301 to 683 s each on 16 vCPUs (Intel Xeon).", "melt and quench of the insulator on the channel with PET-MAD, 10 runs (277 atoms): 645 to 2,069 s each on 16 vCPUs (AMD EPYC, Intel Xeon).", "r²SCAN relaxation of the stack in our DFT code, 10 runs (373 atoms): 207 to 551 s each on 16 vCPUs (Intel Xeon)."]}